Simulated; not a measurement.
{"subject": "A step of wet etching: the Ge–O bond of GeH₂(SiH₃)–OH, attacked in water by HF₂⁻, with 3 further water molecules", "context": "The cluster is a free molecule that stands for one site of SiGe, with no lattice to hold it. The etchant is met in buffered and dilute HF. Clusters and etchants are crossed systematically, so this needn't be a workable etch, and one step's rate isn't a film's etch rate.", "cluster_smiles": "[SiH3][GeH2:1][OH:2]", "etchant_smiles": "[F-:3].F", "numbered_atoms": "1 is the centre, 2 leaves it, and 3 or an atom like it attacks. Protons on N, O, S and halogens are free to move, so the names are of the starting forms.", "total_charge": -1, "method": {"search": "A learned potential (OrbMol-v2), with a correction for the solvent that we fitted to DFT, searched at random for the complexes, intermediates and saddles, with protons passing directly or by way of the other molecules. It kept only paths on which the named etchant breaks the named bond, though a water may bind the centre too, and which leave the cluster's other bonds whole. So an attack by another of the molecules, on another bond or on a capping group may be faster. Most of that search ran on a quicker network that we taught to copy the potential, which then refined the lowest. All structures are closed shells, so no path by way of radicals, or of the solid's own electrons and holes, was searched.", "structures_and_vibrations": "B3LYP-D4 in PySCF, in a C-PCM continuum of water with SMD's radii (but at least 2 Å for metals), then converged the lowest candidates, followed each saddle downhill to both its ends by relaxations in short steps, and gave the vibrations, by differences of its forces. Its basis is def2-SVP on H to F, and def2-TZVP on heavier atoms without the main groups' f functions, with diffuse functions on N, chalcogens and halogens. Every structure, vibration and energy here is from DFT or beyond. ", "energies": "Final energies are single points by PySCF, in the def2-TZVPD basis with density fitting, in SMD's continuum of water at 25 °C, with SMD18's radii for Br and I and at least 2 Å for each metal. Elements past Kr have def2's scalar-relativistic core potentials, and there is no other relativity, no spin–orbit coupling and no counterpoise correction. The second continuum is C-PCM, with 1.2 times the van der Waals radii (1.32 Å for H, and at least 2.4 Å for metals) and no surface tensions. The values in a vacuum are on the same structures. There most ions with two or more negative charges don't bind their last electrons, which only the basis holds in. CCSD(T) is a composite estimate of its basis limit in a vacuum, with ωB97M-V's solvation energy added: Hartree–Fock in quadruple zeta, MP2's correlation extrapolated from triple and quadruple zeta (both by PySCF), and Psi4's DLPNO-CCSD(T) less its local MP2 in triple zeta, with its normal cut-offs, but for a tight one on pairs and looser ones on triples. The bases are jun-cc-pV(n+d)Z for H, B to F and Al to Cl, cc-pwCVnZ for the d block, and aug-cc-pwCVnZ less its highest diffuse shell for the heavier p block, with core potentials from Cu on. The d block's outer cores and the heavier p block's d shells are correlated, and other cores are frozen. On 14 small reactions of ours, the local approximation was 0.014 eV (0.6% of their mean size) from canonical CCSD(T) on average, and at most 0.04 eV (3%), and bound every complex a little too weakly.", "charges_and_bond_orders": "Charges, Wiberg's bond orders (both in intrinsic atomic orbitals) and frontier levels are ωB97M-V's in SMD. Atoms are numbered by their lines in that point's own structure, and angles are in degrees.", "free_energies": "A free energy adds to each method's energy the zero-point and thermal terms of a rigid rotor and harmonic oscillator, with Grimme's free-rotor entropy for soft modes, at 1 mol/L. Each state is the lowest arrangement that was found for it, with no symmetry number or entropy of conformers, so values are for one bond. Changes of conformer and of hydrogen bonds, the moves of protons away from an intermediate's centre or within the reactants' and products' complexes, and a metal's uptake of water are all taken to be fast.", "barriers_and_rates": "The barrier is the largest rise in free energy along the path, from the separate reactants, their complex, or any intermediate that is reached before that rise's top. B3LYP-D4, with estimated thermal terms, judges which minima off the path are so reached. But where such a minimum seemed deep enough to raise the barrier, and its way in lay within about 30 kJ/mol of that top, ωB97M-V at 25 °C settles it for all methods. Every method's barrier is along the path that is lowest by ωB97M-V, which needn't be its own lowest. Rates are Eyring's, with no tunnelling or recrossing. The continuum is that of pure water at 25 °C at every temperature, which is a rough stand-in for a hot or concentrated bath, and its own entropy is counted in the energy. Bringing molecules together costs a gas's entropy here, so a barrier from the separate reactants probably grows too fast with temperature, by roughly 15 kJ/mol in 100 K, and these rates give no reliable activation energy."}, "known_errors": "These calculations missed their check against measurements, in every method. On 31 measured rates of molecules in water, ωB97M-V's barriers are 13 kJ/mol (17%) off on average, which is over a hundredfold in rate. It orders 49 of 53 clearly different pairs of molecules' rates rightly, but its differences are about as far off as the measured ones are large. Against 19 etch rates of Si, Ge and their compounds, each taken as one site's barrier, it's 27 kJ/mol (30%) off, and orders only 16 of 21 clear pairs rightly, so it doesn't predict selectivities. Its 22 activation energies are 30 kJ/mol (51%) too low on average. No molecule tested an oxidation, fluoride's attack on Si, or any bond of Si or Ge but Si–O, and nothing tested HfO₂, ZrO₂, a low-k film or any III–V compound but AlN. In our own tests, three new searches in place of the one, with an earlier and less thorough way of following them up, moved 102 barriers by 4 kJ/mol (6%) on average, 13 of them by over 10, and by at most 26. Converging and vibrating the structures again in a triple-zeta basis on every atom moved 21 smaller cases' barriers by 1.2 kJ/mol (1.4%) on average, and by at most 4. The forces leave out the grid's response. Adding it, on a finer grid, moved 34 structures' free energies by 0.3 kJ/mol on average (0.4% of a typical barrier), and by at most 3.", "separate_reactants": {"about": "The zero of every level is the cluster alone at 1 mol/L, and the etchant together with its waters at 1 mol/L, each in the continuum. The etchant's waters are arranged as in a further search, for forms with fewer hydrogen bonds, whose softer vibrations lower the free energy. ", "cluster": {"centre": "Ge2", "centre's_charge": 0.67, "centre's_neighbours": [{"atoms": "Ge2–O1", "group": "OH, which leaves", "length_ang": 1.836, "bond_order": 0.74, "charge": -0.9, "hydrogen_bonds_accepted": 0}, {"atoms": "Ge2–Si3", "group": "SiH₃", "length_ang": 2.39, "bond_order": 0.98, "charge": 0.43, "angle_from_the_leaving_atom": 104}, {"atoms": "Ge2–H5", "group": "H", "length_ang": 1.544, "bond_order": 0.93, "charge": -0.11, "angle_from_the_leaving_atom": 107}, {"atoms": "Ge2–H6", "group": "H", "length_ang": 1.544, "bond_order": 0.93, "charge": -0.11, "angle_from_the_leaving_atom": 107}], "highest_filled_eV": -10.157, "lowest_empty_eV": 1.017}, "etchant_with_its_waters": {"molecules": "HF₂⁻ + 3 H₂O", "highest_filled_eV": -11.33, "imaginary_modes_counted_as_real_per_cm": ["52i"]}}, "mechanism": "associative: the centre takes a new group, and the bond breaks afterwards", "lowest_path_found": [{"point": "the reactants' complex", "molecules": "GeSiH₆O + HF₂⁻ + 3 H₂O", "free_energy_at_25_C_kJ_per_mol": {"ωB97M-V": 30.5, "PBE0-D3(BJ)": 25.7, "r²SCAN-D4": 20.7, "LC-ωPBE-D3(BJ)": 34.2, "CCSD(T)": 35.0, "ωB97M-V in C-PCM": 27.8}, "energy_without_thermal_terms_by_ωB97M-V_kJ_per_mol": -40.8, "centre": "Ge2", "centre's_charge": 0.66, "centre's_neighbours": [{"atoms": "Ge2–O3", "group": "OH, which leaves", "length_ang": 1.829, "bond_order": 0.74, "charge": -0.87, "hydrogen_bonds_accepted": 1}, {"atoms": "Ge2–Si1", "group": "SiH₃", "length_ang": 2.396, "bond_order": 0.97, "charge": 0.4, "angle_from_the_leaving_atom": 110}, {"atoms": "Ge2–H12", "group": "H", "length_ang": 1.545, "bond_order": 0.93, "charge": -0.1, "angle_from_the_leaving_atom": 107}, {"atoms": "Ge2–H13", "group": "H", "length_ang": 1.539, "bond_order": 0.95, "charge": -0.09, "angle_from_the_leaving_atom": 103}], "imaginary_modes_counted_as_real_per_cm": ["13i"]}, {"point": "held point 1", "what": "No lower saddle was found for this part, in which Ge2–F4 forms. In its place this is the structure relaxed with Ge2–F4 held apart, from which DFT falls to the bonded side when it's let go.", "force_left_on_that_bond_eV_per_ang": 0.07, "free_energy_at_25_C_kJ_per_mol": {"ωB97M-V": 55.1, "PBE0-D3(BJ)": 54.4, "r²SCAN-D4": 52.5, "LC-ωPBE-D3(BJ)": 54.4, "CCSD(T)": 59.7, "ωB97M-V in C-PCM": 64.7}, "energy_without_thermal_terms_by_ωB97M-V_kJ_per_mol": -6.5, "centre": "Ge2", "centre's_charge": 0.65, "centre's_neighbours": [{"atoms": "Ge2–O3", "group": "OH, which leaves", "length_ang": 1.87, "bond_order": 0.66, "charge": -0.8, "hydrogen_bonds_accepted": 1}, {"atoms": "Ge2–Si1", "group": "SiH₃", "length_ang": 2.394, "bond_order": 0.97, "charge": 0.42, "angle_from_the_leaving_atom": 106}, {"atoms": "Ge2–F4", "group": "F", "length_ang": 3.368, "bond_order": 0, "charge": -0.7, "hydrogen_bonds_accepted": 3, "angle_from_the_leaving_atom": 172}, {"atoms": "Ge2–H12", "group": "H", "length_ang": 1.534, "bond_order": 0.95, "charge": -0.08, "angle_from_the_leaving_atom": 100}, {"atoms": "Ge2–H13", "group": "H", "length_ang": 1.538, "bond_order": 0.94, "charge": -0.09, "angle_from_the_leaving_atom": 104}]}, {"point": "intermediate 1", "what": "an adduct", "molecules": "GeSiH₆OF⁻ + HF + 3 H₂O", "free_energy_at_25_C_kJ_per_mol": {"ωB97M-V": 47.7, "PBE0-D3(BJ)": 48.8, "r²SCAN-D4": 41.5, "LC-ωPBE-D3(BJ)": 51.6, "CCSD(T)": 62.3, "ωB97M-V in C-PCM": 38.4}, "energy_without_thermal_terms_by_ωB97M-V_kJ_per_mol": -22.5, "centre": "Ge2", "centre's_charge": 0.66, "centre's_neighbours": [{"atoms": "Ge2–O3", "group": "OH, which leaves", "length_ang": 2.082, "bond_order": 0.4, "charge": -0.79, "hydrogen_bonds_accepted": 2}, {"atoms": "Ge2–Si1", "group": "SiH₃", "length_ang": 2.387, "bond_order": 0.97, "charge": 0.41, "angle_from_the_leaving_atom": 94}, {"atoms": "Ge2–F5", "group": "F", "length_ang": 2.033, "bond_order": 0.33, "charge": -0.68, "hydrogen_bonds_accepted": 1, "angle_from_the_leaving_atom": 175}, {"atoms": "Ge2–H12", "group": "H", "length_ang": 1.532, "bond_order": 0.94, "charge": -0.1, "angle_from_the_leaving_atom": 87}, {"atoms": "Ge2–H13", "group": "H", "length_ang": 1.537, "bond_order": 0.94, "charge": -0.1, "angle_from_the_leaving_atom": 93}]}, {"point": "saddle 1", "what": "Between the two ends of its descents, H15 moves from F4 to O6 and H16 moves from O6 to O3.", "unstable_mode_per_cm": "352i", "that_mode_mostly_changes": ["O3–H16", "F4–H15", "O6–H15", "O6–H16"], "free_energy_at_25_C_kJ_per_mol": {"ωB97M-V": 60.0, "PBE0-D3(BJ)": 56.6, "r²SCAN-D4": 45.6, "LC-ωPBE-D3(BJ)": 62.3, "CCSD(T)": 78.0, "ωB97M-V in C-PCM": 54.5}, "energy_without_thermal_terms_by_ωB97M-V_kJ_per_mol": -5.0, "centre": "Ge2", "centre's_charge": 0.67, "centre's_neighbours": [{"atoms": "Ge2–O3", "group": "OH, which leaves", "length_ang": 2.023, "bond_order": 0.46, "charge": -0.85, "hydrogen_bonds_accepted": 1}, {"atoms": "Ge2–Si1", "group": "SiH₃", "length_ang": 2.385, "bond_order": 0.97, "charge": 0.41, "angle_from_the_leaving_atom": 98}, {"atoms": "Ge2–F5", "group": "F", "length_ang": 2.077, "bond_order": 0.3, "charge": -0.69, "hydrogen_bonds_accepted": 1, "angle_from_the_leaving_atom": 177}, {"atoms": "Ge2–H12", "group": "H", "length_ang": 1.534, "bond_order": 0.94, "charge": -0.11, "angle_from_the_leaving_atom": 89}, {"atoms": "Ge2–H13", "group": "H", "length_ang": 1.538, "bond_order": 0.94, "charge": -0.11, "angle_from_the_leaving_atom": 92}], "other_changing_bonds": [{"atoms": "O3–H16", "length_ang": 1.363, "bond_order": 0.3}, {"atoms": "F4–H15", "length_ang": 1.155, "bond_order": 0.39}, {"atoms": "O6–H15", "length_ang": 1.192, "bond_order": 0.44}, {"atoms": "O6–H16", "length_ang": 1.094, "bond_order": 0.55}]}, {"point": "intermediate 2", "what": "an adduct", "molecules": "GeSiH₇OF + F⁻ + 3 H₂O", "free_energy_at_25_C_kJ_per_mol": {"ωB97M-V": 28.9, "PBE0-D3(BJ)": 31.2, "r²SCAN-D4": 25.3, "LC-ωPBE-D3(BJ)": 34.5, "CCSD(T)": 42.7, "ωB97M-V in C-PCM": 27.3}, "energy_without_thermal_terms_by_ωB97M-V_kJ_per_mol": -46.1, "centre": "Ge2", "centre's_charge": 0.69, "centre's_neighbours": [{"atoms": "Ge2–O3", "group": "OH₂, which leaves", "length_ang": 2.375, "bond_order": 0.22, "charge": -0.78, "hydrogen_bonds_accepted": 0}, {"atoms": "Ge2–Si1", "group": "SiH₃", "length_ang": 2.389, "bond_order": 0.97, "charge": 0.41, "angle_from_the_leaving_atom": 86}, {"atoms": "Ge2–F5", "group": "F", "length_ang": 1.89, "bond_order": 0.47, "charge": -0.67, "hydrogen_bonds_accepted": 0, "angle_from_the_leaving_atom": 175}, {"atoms": "Ge2–H12", "group": "H", "length_ang": 1.534, "bond_order": 0.94, "charge": -0.1, "angle_from_the_leaving_atom": 82}, {"atoms": "Ge2–H13", "group": "H", "length_ang": 1.534, "bond_order": 0.94, "charge": -0.1, "angle_from_the_leaving_atom": 81}]}, {"point": "held point 2", "what": "No lower saddle was found for this part, in which Ge2–O3 breaks. In its place this is the structure relaxed with Ge2–O3 held apart, from which DFT falls to the bonded side when it's let go.", "force_left_on_that_bond_eV_per_ang": 0.06, "free_energy_at_25_C_kJ_per_mol": {"ωB97M-V": 34.5, "PBE0-D3(BJ)": 40.5, "r²SCAN-D4": 33.2, "LC-ωPBE-D3(BJ)": 40.2, "CCSD(T)": 41.9, "ωB97M-V in C-PCM": 39.2}, "energy_without_thermal_terms_by_ωB97M-V_kJ_per_mol": -32.6, "centre": "Ge2", "centre's_charge": 0.7, "centre's_neighbours": [{"atoms": "Ge2–O3", "group": "OH₂, which leaves", "length_ang": 3.458, "bond_order": 0, "charge": -0.86, "hydrogen_bonds_accepted": 0}, {"atoms": "Ge2–Si1", "group": "SiH₃", "length_ang": 2.391, "bond_order": 0.97, "charge": 0.44, "angle_from_the_leaving_atom": 82}, {"atoms": "Ge2–F4", "group": "F", "length_ang": 1.838, "bond_order": 0.55, "charge": -0.6, "hydrogen_bonds_accepted": 1, "angle_from_the_leaving_atom": 169}, {"atoms": "Ge2–H12", "group": "H", "length_ang": 1.533, "bond_order": 0.94, "charge": -0.09, "angle_from_the_leaving_atom": 68}, {"atoms": "Ge2–H13", "group": "H", "length_ang": 1.54, "bond_order": 0.95, "charge": -0.08, "angle_from_the_leaving_atom": 84}]}, {"point": "the products' complex", "molecules": "GeSiH₅F₂⁻ + 4 H₂O", "free_energy_at_25_C_kJ_per_mol": {"ωB97M-V": 14.4, "PBE0-D3(BJ)": 22.9, "r²SCAN-D4": 13.3, "LC-ωPBE-D3(BJ)": 22.5, "CCSD(T)": 28.2, "ωB97M-V in C-PCM": 12.8}, "energy_without_thermal_terms_by_ωB97M-V_kJ_per_mol": -57.8, "centre": "Ge2", "centre's_charge": 0.7, "centre's_neighbours": [{"atoms": "Ge2–O3", "group": "OH₂, which leaves", "length_ang": 4.067, "bond_order": 0, "charge": -0.86, "hydrogen_bonds_accepted": 0}, {"atoms": "Ge2–Si1", "group": "SiH₃", "length_ang": 2.389, "bond_order": 0.97, "charge": 0.4}, {"atoms": "Ge2–F4", "group": "F", "length_ang": 1.961, "bond_order": 0.4, "charge": -0.67, "hydrogen_bonds_accepted": 1}, {"atoms": "Ge2–F5", "group": "F", "length_ang": 2.1, "bond_order": 0.29, "charge": -0.64, "hydrogen_bonds_accepted": 2}, {"atoms": "Ge2–H12", "group": "H", "length_ang": 1.536, "bond_order": 0.94, "charge": -0.1}, {"atoms": "Ge2–H13", "group": "H", "length_ang": 1.533, "bond_order": 0.94, "charge": -0.11}]}], "barrier": {"at_25_C_kJ_per_mol": {"ωB97M-V": 60.0, "PBE0-D3(BJ)": 56.6, "r²SCAN-D4": 52.5, "LC-ωPBE-D3(BJ)": 62.3, "CCSD(T)": 78.0, "ωB97M-V in C-PCM": 64.7}, "range_over_the_methods_kJ_per_mol": 25.5, "that_range_as_percent_of_ωB97M-V's_barrier": 42, "by_ωB97M-V_it_runs": "from the separate reactants to saddle 1", "its_parts_by_ωB97M-V_kJ_per_mol": {"energy_in_a_vacuum": -17.5, "the_continuum": 12.6, "zero_point_energy": 3.5, "thermal_enthalpy": -6.4, "minus_T_times_entropy": 68.0}, "the_same_rise_by_the_structures'_B3LYP-D4_kJ_per_mol": 57.7}, "rates": [{"celsius": 25, "barrier_by_ωB97M-V_kJ_per_mol": 60.0, "log10_of_the_rate_per_second_with_1_mol_per_L_of_etchant": {"ωB97M-V": 2.3, "PBE0-D3(BJ)": 2.9, "r²SCAN-D4": 3.6, "LC-ωPBE-D3(BJ)": 1.9, "CCSD(T)": -0.9, "ωB97M-V in C-PCM": 1.5}, "log10_of_the_dilute_rate_constant_from_the_separate_reactants_by_ωB97M-V_L_per_mol_s": 2.3}, {"celsius": 80, "barrier_by_ωB97M-V_kJ_per_mol": 72.1, "log10_of_the_rate_per_second_with_1_mol_per_L_of_etchant": {"ωB97M-V": 2.2, "PBE0-D3(BJ)": 2.7, "r²SCAN-D4": 3.6, "LC-ωPBE-D3(BJ)": 1.9, "CCSD(T)": -0.4, "ωB97M-V in C-PCM": 1.8}}], "another_path": {"mechanism": "associative: the centre takes a new group, and the bond breaks afterwards", "points": ["the reactants' complex", "held point 1", "intermediate 1", {"point": "saddle 2", "what": "Between the two ends of its descents, Ge2–O3 breaks, H15 moves from F5 to O6 and H16 moves from O6 to O3.", "unstable_mode_per_cm": "585i", "that_mode_mostly_changes": ["O3–H16", "F5–H15", "O6–H15", "O6–H16"], "free_energy_at_25_C_kJ_per_mol": {"ωB97M-V": 65.3, "PBE0-D3(BJ)": 59.2, "r²SCAN-D4": 49.6, "LC-ωPBE-D3(BJ)": 66.3, "CCSD(T)": 82.4, "ωB97M-V in C-PCM": 55.3}, "energy_without_thermal_terms_by_ωB97M-V_kJ_per_mol": 4.4, "centre": "Ge2", "centre's_charge": 0.69, "centre's_neighbours": [{"atoms": "Ge2–O3", "group": "OH, which leaves", "length_ang": 2.145, "bond_order": 0.36, "charge": -0.8, "hydrogen_bonds_accepted": 2}, {"atoms": "Ge2–Si1", "group": "SiH₃", "length_ang": 2.389, "bond_order": 0.97, "charge": 0.41, "angle_from_the_leaving_atom": 91}, {"atoms": "Ge2–F4", "group": "F", "length_ang": 1.957, "bond_order": 0.4, "charge": -0.71, "hydrogen_bonds_accepted": 0, "angle_from_the_leaving_atom": 176}, {"atoms": "Ge2–H12", "group": "H", "length_ang": 1.537, "bond_order": 0.93, "charge": -0.11, "angle_from_the_leaving_atom": 88}, {"atoms": "Ge2–H13", "group": "H", "length_ang": 1.535, "bond_order": 0.93, "charge": -0.11, "angle_from_the_leaving_atom": 85}], "other_changing_bonds": [{"atoms": "O3–H16", "length_ang": 1.322, "bond_order": 0.33}, {"atoms": "F5–H15", "length_ang": 1.162, "bond_order": 0.39}, {"atoms": "O6–H15", "length_ang": 1.186, "bond_order": 0.45}, {"atoms": "O6–H16", "length_ang": 1.12, "bond_order": 0.52}]}, "the products' complex"], "barrier_at_25_C_kJ_per_mol": {"ωB97M-V": 65.3, "PBE0-D3(BJ)": 59.2, "r²SCAN-D4": 52.5, "LC-ωPBE-D3(BJ)": 66.3, "CCSD(T)": 82.4, "ωB97M-V in C-PCM": 64.7}}, "net_reaction": {"about": "That bond's reaction with the neutral reagent, between separate molecules in the continuum with no explicit water, each at 1 mol/L but for water, which is pure. Against eight measured equilibria, ωB97M-V's net reactions are 28 kJ/mol (109%) too favourable for the four in which HF replaces a borate's OH, and 6 (47%) off on average for the rest. Against the NBS tables (Wagman et al., J. Phys. Chem. Ref. Data 11, Suppl. 2, 1982), ωB97M-V in SMD hydrates a lone HF 14 kJ/mol (43%) too weakly, and a water 4 kJ/mol (16%) too strongly, which by itself makes the side with HF too high.", "smiles": "F + [OH][GeH2][SiH3] >> O + [F][GeH2][SiH3]", "free_energy_at_25_C_kJ_per_mol": {"ωB97M-V": -31.4, "PBE0-D3(BJ)": -29.1, "r²SCAN-D4": -32.0, "LC-ωPBE-D3(BJ)": -30.8, "CCSD(T)": -27.0, "ωB97M-V in C-PCM": -28.4}, "energy_without_thermal_terms_by_ωB97M-V_kJ_per_mol": -41.1}, "other_saddles_or_held_points": {"about": "These are the structures' own B3LYP-D4 energies, with no thermal terms, above the reactants' complex. None is on the paths above.", "list": [{"between": ["intermediate 2", "an adduct"], "is_a_saddle": true, "energy_kJ_per_mol": 35.7, "changing_bonds_ang": ["Ge–F 3.25", "Ge–O 3.36"]}, {"between": ["the reactants' complex", "an adduct"], "is_a_saddle": false, "energy_kJ_per_mol": 37.2, "changing_bonds_ang": ["Ge–O 3.46"]}]}, "starts_in_the_search": 9360, "series": ["Ge–OH, with H or SiH₃ on the centre, in which what changes is the number of SiH₃ groups on the centre", "GeH₂(SiH₃)–OH with each etchant"], "structures_ang": {"the separate cluster": ["O 0.934 -1.454 -1.025", "Ge 0.444 0.295 -0.756", "Si -0.856 0.219 1.249", "H 1.469 -1.551 -1.828", "H -0.347 0.748 -2.002", "H 1.740 1.126 -0.638", "H -2.026 -0.675 1.054", "H -1.332 1.587 1.578", "H -0.026 -0.295 2.367"], "the reactants' complex": ["Si 1.458 0.213 2.247", "Ge -0.599 1.420 2.019", "O -1.368 1.069 0.398", "F 0.194 -2.523 -0.437", "F -1.846 -1.500 -0.209", "O 1.878 -0.791 -1.649", "O 0.071 1.327 -1.935", "O -2.000 -0.448 -2.761", "H 1.201 -1.248 2.253", "H 2.376 0.543 1.127", "H 2.104 0.595 3.531", "H -1.631 1.051 3.107", "H -0.403 2.946 1.972", "H -0.774 -2.047 -0.317", "H -1.566 0.111 0.265", "H 0.757 0.626 -1.844", "H 2.569 -0.560 -1.010", "H -0.391 1.325 -1.063", "H -1.292 0.220 -2.629", "H 1.308 -1.444 -1.181", "H -2.046 -0.887 -1.885"], "held point 1": ["Si -0.759 -0.568 1.924", "Ge 0.337 0.851 0.337", "O 1.068 2.253 1.334", "F -0.697 -1.507 -1.834", "F 2.974 1.832 2.802", "O -2.932 -0.380 -1.145", "O 1.153 -2.759 -0.519", "O 0.349 0.224 -3.455", "H 0.241 -0.980 2.942", "H -1.344 -1.768 1.285", "H -1.830 0.217 2.589", "H 1.608 0.287 -0.311", "H -0.568 1.550 -0.691", "H 0.393 2.779 1.795", "H 2.184 1.999 2.210", "H -2.684 0.523 -0.901", "H -2.067 -0.814 -1.393", "H 0.440 -2.265 -1.013", "H 1.751 -2.066 -0.203", "H -0.049 -0.440 -2.825", "H 0.433 1.032 -2.928"], "intermediate 1": ["Si -0.510 -0.401 1.922", "Ge -0.227 -1.359 -0.245", "O -1.902 -0.418 -1.046", "F -2.246 -0.773 -3.360", "F 1.508 -2.165 0.445", "O -1.022 2.136 -0.677", "O 1.795 2.176 -0.451", "O 3.180 -0.124 0.452", "H -1.825 0.278 2.061", "H 0.565 0.586 2.193", "H -0.425 -1.475 2.946", "H 0.574 -0.680 -1.361", "H -0.779 -2.762 -0.541", "H -2.721 -0.631 -0.572", "H -2.099 -0.620 -2.304", "H -1.432 1.245 -0.817", "H -1.466 2.497 0.104", "H 0.822 2.052 -0.479", "H 2.176 1.332 -0.124", "H 2.595 -0.924 0.482", "H 3.439 0.029 1.373"], "saddle 1": ["Si -0.286 0.280 -2.082", "Ge 1.480 0.683 -0.530", "O 2.182 -1.210 -0.405", "F -1.545 -1.645 0.604", "F 0.803 2.647 -0.558", "O 0.498 -2.788 0.436", "O -1.345 2.958 0.966", "O -1.677 0.460 2.214", "H -0.403 -1.155 -2.455", "H -0.018 1.052 -3.326", "H -1.586 0.739 -1.532", "H 1.232 0.675 0.985", "H 2.833 1.221 -1.023", "H 2.514 -1.526 -1.259", "H -0.538 -2.206 0.536", "H 1.264 -2.103 0.062", "H 0.777 -3.080 1.318", "H -1.469 2.078 1.384", "H -0.544 2.852 0.395", "H -2.536 0.390 2.658", "H -1.638 -0.323 1.611"], "intermediate 2": ["Si 1.143 1.581 0.280", "Ge 1.817 0.047 -1.423", "O 0.421 -1.540 -0.338", "F -2.071 -0.940 -0.586", "F 2.954 1.205 -2.391", "O -1.964 1.010 -2.306", "O -2.189 -0.490 1.951", "O 0.300 -1.529 2.447", "H 1.599 2.953 -0.062", "H -0.330 1.583 0.438", "H 1.762 1.183 1.571", "H 2.888 -1.005 -1.106", "H 0.881 -0.282 -2.593", "H -0.549 -1.323 -0.472", "H 0.522 -1.586 0.641", "H -2.004 0.266 -1.644", "H -1.058 0.976 -2.649", "H -2.209 0.470 2.078", "H -2.187 -0.623 0.957", "H -0.594 -1.108 2.368", "H 0.865 -0.847 2.840"], "held point 2": ["Si -1.416 -1.013 0.648", "Ge -0.130 0.470 2.013", "O 2.393 -1.738 1.168", "F -1.285 1.874 2.289", "F 1.210 -0.687 -0.882", "O 0.606 1.728 -1.545", "O 0.296 -2.238 -2.748", "O -1.576 2.953 -0.336", "H -2.713 -1.181 1.359", "H -0.763 -2.337 0.552", "H -1.685 -0.432 -0.684", "H 1.087 1.197 1.429", "H 0.135 -0.012 3.451", "H 2.974 -1.050 1.522", "H 1.960 -1.320 0.372", "H 0.835 0.787 -1.285", "H 0.478 1.699 -2.504", "H -0.668 -2.226 -2.659", "H 0.626 -1.644 -2.016", "H -1.556 2.683 0.599", "H -0.808 2.487 -0.744"], "the products' complex": ["Si -1.208 -0.284 1.124", "Ge -0.854 0.767 -0.992", "O -1.769 -3.174 -1.411", "F -1.429 2.526 -0.342", "F -0.167 -1.081 -1.717", "O 0.751 3.257 1.154", "O 2.267 0.874 1.250", "O 2.272 -1.110 -0.683", "H -1.141 0.707 2.228", "H -0.213 -1.355 1.374", "H -2.564 -0.897 1.134", "H -1.956 0.718 -2.060", "H 0.504 1.328 -1.430", "H 1.246 2.409 1.148", "H -1.180 -2.391 -1.536", "H -0.062 3.069 0.638", "H -2.629 -2.796 -1.174", "H 2.095 0.419 2.088", "H 2.242 0.161 0.565", "H 1.371 -1.174 -1.089", "H 2.424 -1.973 -0.269"], "saddle 2": ["Si -2.669 -1.327 0.247", "Ge -1.244 0.219 1.379", "O 0.502 -0.826 0.702", "F -2.769 1.283 1.987", "F 0.303 1.125 -2.587", "O 0.476 -1.054 -1.727", "O 1.859 2.651 -0.961", "O 2.537 0.868 1.106", "H -2.041 -2.669 0.138", "H -3.965 -1.470 0.961", "H -2.953 -0.836 -1.129", "H -0.782 -0.042 2.822", "H -0.647 1.427 0.644", "H 0.581 -1.696 1.123", "H 0.396 0.043 -2.173", "H 0.514 -0.987 -0.610", "H 1.312 -1.443 -2.025", "H 1.289 2.114 -1.555", "H 2.114 2.033 -0.239", "H 1.822 0.182 0.990", "H 3.365 0.405 0.909"]}, "run_times": ["search by a learned potential (OrbMol-v2) plus a model of solvation, 2 runs (12 to 21 atoms): 333 to 1,040 s each on 16 vCPUs (AMD EPYC).", "convergence of saddles, with the descents to their ends, by B3LYP-D4 in C-PCM water, in PySCF, 7 runs (21 atoms): 188 to 2,741 s each on 8 vCPUs (AMD EPYC, Intel Xeon).", "relaxation of the lowest candidates by B3LYP-D4 in C-PCM water, in PySCF, 4 runs (21 atoms): 280 to 341 s each on 8 vCPUs (AMD EPYC, Intel Xeon).", "vibrations by B3LYP-D4 in C-PCM water, in PySCF, 8 runs (21 atoms): 306 to 505 s each on 16 vCPUs (AMD EPYC, Intel Xeon).", "def2-TZVPD single points in PySCF, in four functionals in SMD water, and in ωB97M-V also in C-PCM and a vacuum, 15 runs (2 to 21 atoms): 11 to 567 s each on 4 vCPUs (AMD EPYC, Intel Xeon).", "search by a learned potential (OrbMol-v2) plus a model of solvation, 4 runs (2 to 9 atoms): 10 to 30 s each on 4 vCPUs (AMD EPYC).", "relaxation of the lowest candidates by B3LYP-D4 in C-PCM water, in PySCF, 5 runs (2 to 12 atoms): 12 to 105 s each on 4 vCPUs (AMD EPYC).", "vibrations by B3LYP-D4 in C-PCM water, in PySCF, 5 runs (2 to 12 atoms): 7 to 189 s each on 4 vCPUs (AMD EPYC, Intel Xeon)."]}